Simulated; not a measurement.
{"material": "amorphous SiO₂/largely crystalline HfO₂ with an oxide layer of 75% Sn and 25% Ti", "family": "dipole layers between amorphous silica and largely crystalline hafnia", "design": {"dopant": "Ti", "codopant": "Sn", "share": 75}, "added_cations_1e14_per_cm2": {"Sn": 5.44, "Ti": 1.81}, "method": "Learned potentials made this structure. NEP89 quenched the two films, and PET-MAD relaxed them, and then, with every mass set to 25 u, melted the middle of the stack at 5000 K, held it at 3200 K for 4.5 ps, cooled it to 1400 K in 9 ps and then to 100 K, and relaxed it. r²SCAN at 500 eV (PAW, Γ point, dipole correction) then relaxed it for up to 12 steps, towards 0.12 eV/Å. Atoms tagged 0 stayed where the potentials put them, and those tagged 2 moved as one body. The undoped stacks' and crystalline oxides' values were calculated beforehand in the DFT code, with the same PAW files. A threshold shift is the vacuum step of a blank, which is the same stack with a layer of HfO₂, less this stack's.", "check_against_measurements": "This method missed its check: for six elements, differences between mean shifts were 0.32 V off, where 0.25 was allowed and predicting no change gives 0.44. That supports a large change's direction, and not its size. The other quantities are unchecked. No measured shift was compared for Sn. Measured with Ti alone, in other stacks: about +0.25 V for 1 nm of its oxide (Maeng et al., Applied Physics Letters 96, 082905, 2010).", "limits": "There is no silicon channel, gate metal or fixed charge, and the layer was put at the interface by hand. The potentials have no explicit long-range electrostatics. PET-MAD's energies favour large dipoles more than r²SCAN's do, so it probably exaggerates differences between layers. The slab's free faces can set its gap. The melt's height is fixed by an assumed volume for each oxide, which the added thickness mostly repeats.", "note": "This is one small glass. Its step scatters from glass to glass by 0.6 to 1.2 V, depending on the layer, so only the mean of many is a prediction. A state's shares are as the DFT code divides it among the atoms, and another division would give other shares.", "zero_of_the_shifts": "The blank only adds HfO₂ to HfO₂, which should shift nothing, yet its vacuum step lies 0.26 ± 0.05 V from that of the stack with no layer, for an unknown cause. So the zero of these shifts is unsure by about that much, and those from the blank were mostly more negative than the measured ones. This layer's mean shift is negative from the blank and positive from the stack with no layer, so the calculation doesn't show which way it moves a threshold.", "threshold_shift_of_all_cells_V": {"mean": -0.177, "standard_error": 0.064, "cells": 120, "mean_from_the_stack_with_no_layer": 0.059}, "r2SCAN": {"vacuum_step_hafnia_less_silica_eV": 0.128, "slab_gap_eV": 0.454, "highest_filled_state_shares": {"Si": 0.0, "O": 0.95, "Hf": 0.04, "Sn": 0.0, "Ti": 0.0}, "lowest_empty_state_shares": {"Si": 0.03, "O": 0.52, "Hf": 0.0, "Sn": 0.44, "Ti": 0.0}, "threshold_shift_V": -0.749, "largest_force_left_eV_per_angstrom": 2.921, "dopants": {"Sn": {"effective_coordination_number": 5.22, "oxygen_bond_angstrom": 2.053, "share_of_its_oxygens_on_Si": 0.37, "share_of_its_oxygens_on_Hf": 0.63}, "Ti": {"effective_coordination_number": 3.97, "oxygen_bond_angstrom": 1.848, "share_of_its_oxygens_on_Si": 0.29, "share_of_its_oxygens_on_Hf": 0.29}}, "Si_O_Si_bridges": 41, "oxygens_on_one_Si": 15, "O_O_bonds": 0}, "structure_from_the_learned_potentials": {"cell_angstrom": [10.5, 10.5, 30.0], "elements": "Si O O Si Si O O O O Si O O O Si O Si O Si O O O O Si O Si Si Si Si O O Si O O O Si Si Si Si O O O O Si O O O Si O O O O O O O O Si O O O O O O O O O Si O Si O Si O Si O O O Hf O O Hf O Hf Hf Hf O O Hf Hf O Hf O O O Hf O Hf O O O O O Hf Hf O O Hf O Hf O O O O O O Hf Hf O O Hf O O O O O Hf O Hf O O O Hf O Hf O O O Hf Hf O O Hf O O O O O Sn O O O O O O Sn O O O O O Sn Sn O Sn O O Ti Ti O Sn", "tags": "011110101110101011011100011100110011010010000101001111111101111000100001212211212121211222211211112122212211112111122122121122222212211212112121111111111111111111111111", "positions_angstrom": [[6.169, 8.598, 8.825], [0.897, 10.058, 11.419], [9.582, 3.126, 10.116], [9.822, 9.853, 11.286], [2.793, 7.567, 13.152], [3.147, 6.063, 7.065], [3.236, 5.232, 10.736], [7.966, 6.501, 6.322], [5.528, 8.281, 10.316], [9.364, 8.762, 14.111], [3.079, 0.83, 11.846], [3.481, 0.656, 8.485], [8.343, 10.423, 17.109], [1.668, 5.991, 7.756], [6.389, 6.66, 16.552], [1.436, 3.488, 6.456], [3.274, 1.184, 15.833], [6.824, 0.405, 16.652], [7.749, 8.847, 9.016], [0.487, 5.148, 11.021], [5.111, 1.349, 10.465], [4.339, 7.821, 12.642], [9.06, 3.06, 6.802], [9.16, 4.525, 7.446], [2.323, 1.757, 8.673], [9.824, 4.083, 11.445], [4.142, 4.847, 12.024], [1.832, 6.056, 10.759], [2.502, 4.258, 5.443], [5.231, 5.897, 5.665], [8.517, 7.631, 9.746], [1.916, 6.224, 16.977], [0.892, 1.212, 9.194], [1.892, 6.64, 9.235], [7.139, 5.88, 11.688], [1.938, 10.484, 12.573], [6.396, 6.218, 6.809], [5.702, 8.348, 11.985], [6.425, 4.864, 7.746], [9.197, 1.808, 7.835], [0.132, 4.568, 15.014], [5.918, 7.503, 7.665], [6.14, 3.351, 7.169], [2.119, 2.193, 7.12], [5.834, 2.175, 8.239], [2.901, 2.679, 9.882], [3.899, 4.96, 6.093], [6.122, 9.801, 12.463], [10.445, 3.09, 5.862], [4.702, 3.563, 6.42], [6.872, 7.263, 12.506], [7.421, 4.838, 15.045], [10.244, 3.133, 12.667], [8.449, 4.902, 12.001], [5.736, 5.089, 11.753], [3.793, 2.054, 11.123], [4.131, 3.219, 12.162], [9.225, 0.524, 10.302], [7.493, 2.953, 6.287], [4.009, 5.8, 18.856], [7.493, 6.479, 10.239], [9.534, 8.346, 10.754], [0.374, 3.456, 18.867], [9.209, 6.753, 8.653], [0.376, 6.528, 6.835], [5.028, 0.92, 8.904], [9.208, 9.839, 12.832], [9.854, 1.72, 9.318], [5.696, 10.062, 8.404], [9.309, 6.097, 7.205], [1.32, 4.409, 7.816], [6.079, 5.19, 15.965], [7.369, 10.121, 22.739], [9.121, 1.073, 20.642], [2.115, 2.385, 24.505], [5.619, 3.757, 23.029], [9.442, 7.003, 16.438], [0.103, 9.206, 15.109], [3.871, 6.34, 24.132], [1.965, 8.743, 20.846], [2.118, 3.755, 23.032], [5.294, 10.09, 19.066], [9.118, 9.007, 23.032], [5.866, 1.384, 17.575], [5.621, 5.195, 24.556], [7.234, 1.903, 20.493], [0.339, 7.306, 20.373], [7.367, 7.595, 22.548], [0.371, 6.342, 24.132], [0.366, 7.594, 22.548], [9.118, 7.636, 24.505], [5.682, 8.718, 20.724], [2.732, 5.186, 15.218], [5.62, 10.445, 24.555], [2.021, 4.929, 18.658], [3.582, 0.776, 18.668], [9.111, 6.191, 20.805], [9.266, 3.536, 20.992], [2.116, 7.635, 24.507], [7.964, 8.765, 14.893], [2.118, 9.006, 23.033], [7.37, 6.342, 24.131], [3.863, 7.594, 22.549], [0.393, 8.496, 18.648], [0.369, 1.092, 24.13], [0.368, 10.12, 22.742], [2.007, 9.928, 19.119], [5.666, 6.195, 20.697], [5.337, 0.948, 20.63], [0.168, 5.897, 18.85], [0.365, 2.344, 22.546], [2.099, 6.226, 20.383], [2.285, 3.463, 14.212], [0.376, 2.121, 20.385], [7.4, 7.289, 20.421], [9.118, 10.445, 24.555], [3.862, 2.344, 22.546], [9.121, 4.666, 19.384], [0.37, 4.871, 22.742], [2.119, 10.444, 24.556], [2.753, 3.903, 16.882], [5.616, 2.387, 24.501], [7.408, 5.767, 18.954], [3.908, 7.231, 20.356], [2.121, 5.194, 24.557], [3.869, 1.093, 24.13], [9.116, 2.387, 24.501], [3.869, 4.87, 22.742], [5.616, 7.636, 24.503], [9.119, 3.758, 23.03], [7.222, 0.157, 19.425], [7.369, 1.093, 24.128], [3.868, 10.12, 22.742], [0.304, 0.58, 18.867], [2.118, 3.483, 20.886], [5.618, 9.008, 23.031], [3.68, 2.096, 20.495], [7.364, 2.346, 22.545], [5.61, 3.467, 20.935], [7.59, 8.162, 16.768], [9.12, 5.195, 24.555], [9.209, 8.783, 20.874], [7.37, 4.872, 22.74], [3.764, 8.689, 18.969], [6.7, 0.885, 15.141], [7.09, 0.935, 13.136], [4.045, 3.292, 18.941], [0.59, 1.794, 15.882], [6.01, 9.481, 17.084], [2.458, 9.225, 13.407], [3.321, 5.641, 13.174], [1.844, 7.259, 11.832], [9.138, 5.781, 14.844], [9.622, 7.223, 13.583], [8.024, 8.27, 18.724], [2.044, 0.897, 20.649], [7.492, 3.267, 19.088], [1.911, 9.582, 16.922], [9.097, 10.035, 19.157], [4.155, 2.424, 17.122], [4.706, 5.17, 15.158], [5.707, 4.637, 19.202], [2.172, 7.13, 14.651], [5.758, 4.082, 17.139], [0.68, 2.866, 14.294], [1.657, 0.423, 15.557], [1.261, 0.942, 13.693], [0.874, 7.879, 16.563]]}, "structure_after_r2SCAN": {"cell_angstrom": [10.5, 10.5, 30.0], "elements": "Si O O Si Si O O O O Si O O O Si O Si O Si O O O O Si O Si Si Si Si O O Si O O O Si Si Si Si O O O O Si O O O Si O O O O O O O O Si O O O O O O O O O Si O Si O Si O Si O O O Hf O O Hf O Hf Hf Hf O O Hf Hf O Hf O O O Hf O Hf O O O O O Hf Hf O O Hf O Hf O O O O O O Hf Hf O O Hf O O O O O Hf O Hf O O O Hf O Hf O O O Hf Hf O O Hf O O O O O Sn O O O O O O Sn O O O O O Sn Sn O Sn O O Ti Ti O Sn", "tags": "011110101110101011011100011100110011010010000101001111111101111000100001212211212121211222211211112122212211112111122122121122222212211212112121111111111111111111111111", "positions_angstrom": [[6.169, 8.598, 8.825], [0.944, 10.003, 11.427], [9.592, 3.099, 10.142], [9.892, 9.835, 11.204], [2.815, 7.493, 13.133], [3.147, 6.063, 7.065], [3.298, 5.251, 10.712], [7.966, 6.501, 6.322], [5.548, 8.295, 10.328], [9.623, 8.626, 14.11], [3.082, 0.84, 11.788], [3.481, 0.656, 8.485], [8.743, 10.404, 16.956], [1.668, 5.991, 7.756], [6.591, 6.723, 16.388], [1.436, 3.488, 6.456], [3.638, 1.236, 15.677], [7.231, 0.495, 16.743], [7.749, 8.847, 9.016], [0.554, 5.084, 11.019], [5.133, 1.326, 10.469], [4.371, 7.714, 12.621], [9.06, 3.06, 6.802], [9.16, 4.525, 7.446], [2.323, 1.757, 8.673], [9.883, 4.039, 11.47], [4.169, 4.843, 12.015], [1.863, 6.029, 10.743], [2.502, 4.258, 5.443], [5.231, 5.897, 5.665], [8.511, 7.622, 9.735], [2.175, 6.22, 16.954], [0.892, 1.212, 9.194], [1.892, 6.64, 9.235], [7.198, 5.835, 11.691], [2.009, 10.454, 12.565], [6.396, 6.218, 6.809], [5.704, 8.211, 11.958], [6.425, 4.864, 7.746], [9.197, 1.808, 7.835], [0.279, 4.52, 15.105], [5.918, 7.503, 7.665], [6.14, 3.351, 7.169], [2.119, 2.193, 7.12], [5.834, 2.175, 8.239], [2.922, 2.692, 9.864], [3.899, 4.96, 6.093], [6.059, 9.685, 12.578], [10.445, 3.09, 5.862], [4.702, 3.563, 6.42], [6.944, 7.255, 12.498], [7.532, 4.883, 14.859], [10.273, 3.113, 12.717], [8.508, 4.885, 11.98], [5.768, 5.107, 11.778], [3.822, 2.067, 11.099], [4.172, 3.219, 12.144], [9.232, 0.507, 10.299], [7.493, 2.953, 6.287], [4.306, 5.821, 18.802], [7.491, 6.477, 10.245], [9.54, 8.334, 10.746], [0.637, 3.469, 18.798], [9.209, 6.753, 8.653], [0.376, 6.528, 6.835], [5.028, 0.92, 8.904], [9.287, 9.82, 12.814], [9.854, 1.72, 9.318], [5.696, 10.062, 8.404], [9.309, 6.097, 7.205], [1.32, 4.409, 7.816], [6.227, 5.247, 15.836], [7.688, 10.174, 22.647], [9.423, 1.08, 20.553], [2.434, 2.439, 24.412], [5.938, 3.81, 22.937], [9.612, 7.075, 16.28], [0.311, 9.142, 15.034], [4.19, 6.394, 24.04], [2.258, 8.786, 20.727], [2.438, 3.809, 22.939], [5.634, 10.116, 19.041], [9.437, 9.06, 22.94], [6.216, 1.525, 17.457], [5.94, 5.249, 24.463], [7.576, 2.0, 20.4], [0.648, 7.337, 20.318], [7.686, 7.648, 22.455], [0.69, 6.396, 24.04], [0.685, 7.648, 22.455], [9.438, 7.69, 24.413], [6.028, 8.781, 20.624], [2.864, 5.154, 15.241], [5.94, 10.499, 24.462], [2.303, 4.897, 18.726], [3.924, 0.803, 18.533], [9.398, 6.218, 20.709], [9.521, 3.534, 20.883], [2.435, 7.689, 24.415], [8.111, 8.86, 14.753], [2.437, 9.06, 22.941], [7.69, 6.395, 24.039], [4.182, 7.648, 22.456], [0.674, 8.522, 18.521], [0.688, 1.146, 24.037], [0.688, 10.173, 22.649], [2.345, 9.969, 19.042], [5.982, 6.236, 20.612], [5.681, 0.994, 20.527], [0.481, 5.927, 18.802], [0.684, 2.397, 22.453], [2.411, 6.268, 20.339], [2.4, 3.434, 14.206], [0.68, 2.138, 20.313], [7.697, 7.309, 20.379], [9.438, 10.498, 24.463], [4.181, 2.397, 22.454], [9.418, 4.702, 19.303], [0.69, 4.924, 22.65], [2.438, 10.498, 24.464], [2.997, 3.877, 16.859], [5.935, 2.44, 24.408], [7.71, 5.856, 18.79], [4.214, 7.264, 20.283], [2.441, 5.247, 24.464], [4.188, 1.146, 24.038], [9.435, 2.44, 24.409], [4.188, 4.924, 22.65], [5.936, 7.69, 24.411], [9.438, 3.811, 22.937], [7.562, 0.311, 19.155], [7.689, 1.147, 24.036], [4.187, 10.173, 22.65], [0.627, 0.601, 18.792], [2.44, 3.554, 20.716], [5.937, 9.061, 22.939], [4.019, 2.146, 20.425], [7.683, 2.4, 22.452], [5.951, 3.518, 20.831], [7.833, 8.127, 16.79], [9.439, 5.249, 24.463], [9.533, 8.811, 20.76], [7.689, 4.926, 22.647], [4.097, 8.727, 18.89], [7.102, 1.157, 15.172], [7.36, -0.074, 13.647], [4.401, 3.315, 18.861], [0.895, 1.784, 15.926], [6.348, 9.584, 16.948], [2.585, 9.184, 13.337], [3.31, 5.613, 13.154], [1.854, 7.229, 11.822], [9.306, 5.696, 14.812], [9.697, 7.141, 13.492], [8.242, 8.359, 18.677], [2.39, 0.942, 20.536], [7.795, 3.345, 18.962], [2.226, 9.591, 16.798], [9.433, 10.068, 19.106], [4.448, 2.452, 17.056], [4.831, 5.257, 15.072], [6.02, 4.692, 19.109], [2.22, 7.111, 14.646], [5.996, 4.138, 17.006], [0.818, 2.823, 14.336], [2.015, 0.473, 15.534], [1.368, 0.907, 13.698], [1.162, 7.88, 16.536]]}, "run_times": ["melt and quench of 2 cells with the learned potential PET-MAD, 64 runs (168 atoms): 2,033 to 5,583 s each on 4 vCPUs (AMD EPYC, Intel Xeon).", "r²SCAN relaxation, 127 runs (168 atoms): 109 to 1,089 s each on 16 vCPUs (AMD EPYC, Intel Xeon).", "HSE06 single point, 3 runs (168 atoms): 490 to 1,494 s each on 16 vCPUs (AMD EPYC, Intel Xeon)."]}